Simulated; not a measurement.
{"formula": "CoTeI", "space_group": "Pmmn", "property": "magnetic ground state among collinear orders", "method": {"name": "r²SCAN+rVV10", "program": "dft", "known_error": "On oxides and halides that come out as metals without a U in our tests, it told rightly whether a magnet has a net moment or is an antiferromagnet in 25 of 44, and gave moments to 32 of 38 that have no magnetic order. Its competing phases and elements may have used any of our builds. Put on one zero, their energies agreed within 0.13 meV per atom in nine of ten, but about one magnetic run in fifty ended in another state."}, "notes": ["The moments are spins alone, and a site's is that within a sphere whose radius is about 0.4 of its atom's shortest bond.", "The values with spin–orbit coupling rest on a further run, with no atom moved and the spins started along c. All the others leave it out.", "Plain r²SCAN's moments in the antiferromagnetic metals that we tested were about right where the measured ones are large, but 1 to 2 μB too high where those are about 2 μB or less. Plain r²SCAN also gives moments, small or large, to many metals that have no magnetic order.", "Without a U, r²SCAN+rVV10 can turn an insulating oxide or halide with moments into a metal."], "caution": "Some of these results are doubtful; see the notes after them.", "values": {"magnetic_order": "antiferromagnetic", "kind_of_order_is_decided_in_this_method": false, "net_moment_μB_per_formula_unit": 0.0, "site_moments_μB": {"Co": [0.54, -0.54], "Te": [0.04, -0.04]}, "with_spin_orbit": {"sizes_of_spin_moments_μB": {"Co": 0.57}}, "without_it_on_the_same_k_points": {"sizes_of_spin_moments_μB": {"Co": 0.55}}, "list_of_orders": [{"order": "the ground state's order (spins opposed in all of the Co–Co pairs at 3.77 Å, half at 3.90 Å, none at 5.11 Å and half at 6.69 Å)", "energy_meV_per_magnetic_atom": -0.3}, {"order": "parallel spins", "energy_meV_per_magnetic_atom": 0}, {"order": "spins opposed in none of the Co–Co pairs at 3.77 Å, none at 3.90 Å, none at 5.11 Å and all at 6.69 Å", "energy_meV_per_magnetic_atom": 4.5}, {"order": "spins opposed in none of the Co–Co pairs at 3.77 Å, all at 3.90 Å, none at 5.11 Å and none at 6.69 Å", "energy_meV_per_magnetic_atom": 5.5}]}, "structure": {"origin_choice": 2, "cell": {"a": 3.763, "b": 5.117, "c": 8.176}, "sites": [["Co", "2a", 0.25, 0.25, 0.1377], ["Te", "2b", 0.25, 0.75, 0.0696], ["I", "2b", 0.25, 0.75, 0.6456]], "relaxed_in": "r²SCAN+rVV10", "starting_structure": "a calculated one, made by putting other elements into a structure from the Materials Project or the Crystallography Open Database and relaxing it with the learned potential PET-OMat"}, "ground_state": {"method": "r²SCAN+rVV10", "program": "dft", "energy_above_hull_meV_per_atom": 81}, "notes_on_the_results": {"notes": ["By their coarse meshes of k-points, the list's energies can be several meV off.", "The magnetic order is undecided, since the lowest states are too close to rank with confidence. The values are for one of them. Spins are opposed in all of the Co–Co pairs at 3.76 Å and in half at 3.89 Å. The spins form alternating (102) layers, 2.8 Å apart. The pairs that Te bridges at over 140° are Co–Te–Co at 5.12 Å (155°), all parallel.", "This is the lowest state found from 19 collinear starts. The list's distances and energies, per Co, are from rougher runs with fewer k-points, on the structure relaxed from parallel spins. With the two compared states relaxed and with the full k-points, this state lies 3.5 meV per Co below parallel spins. The list leaves out further states, from +6.8 up.", "In its magnetic order, a distortion shifts atoms by up to 0.01 Å, which is averaged out in the structure that is given."]}}